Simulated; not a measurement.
{"formula": "C13H17ClN4O4", "space_group": "P2_1", "property": "relaxed structure and formation energy", "method": {"name": "r²SCAN+rVV10", "program": "dft", "known_error": "On molecular and organic crystals with hydrogen in our tests, none with a Hubbard U, it put 14 formation energies 0.1 eV per atom below their measured enthalpies, and made volumes 5% too small, on average. Its competing phases and elements may have used any of our builds. Put on one zero, their energies agreed within 0.13 meV per atom in nine of ten, but about one magnetic run in fifty ended in another state."}, "notes": ["The hull is built from a list of measured and predicted phases of these elements, in the same method. Most of those were relaxed by a learned potential and then loosely by DFT, which in a few left the potential's cell as it was.", "The formation energy leaves out zero-point energy, which matters with so much hydrogen.", "The cohesive energy is relative to free atoms, and not to free molecules.", "An organic compound can lie far above the hull and still keep, since its bonds change only over high barriers.", "The groups are judged by their atoms' distances, and leave out bonds to metals.", "A label such as C1 counts that element's sites, in the structure's order.", "The formation energy is relative to graphite, H₂ molecules, O₂ molecules, N₂ molecules and Cl₂ molecules.", "Our list of phases has no other structure of this formula, so none was compared.", "In a crystal of molecules, the gap in r²SCAN+rVV10 was typically 35 to 45% narrower than by G₀W₀ in our tests."], "values": {"formation_energy_eV_per_atom": -0.276, "energy_above_hull_meV_per_atom": 243, "cohesive_energy_eV_per_atom": 4.68, "band_gap_eV": 3.58, "gap_is_direct": false, "least_direct_gap_eV": 3.73, "density_g_per_cm3": 1.6, "volume_Å3_per_atom": 8.73, "magnetic_order": "none", "covalent_groups_of_non_metals_per_formula_unit": {"C13H17ClN4O4": 1}, "dimensions_of_bonding": 0, "is_polar": true, "nearest_neighbours_Å": {"H–O": 0.97, "C–H": 1.08, "C–O": 1.22, "C–N": 1.33, "N–N": 1.36, "C–C": 1.37, "C–Cl": 1.81}, "neighbours": {"C1": "1 H at 1.08 Å, 1 C at 1.37 Å and 1 N at 1.37 Å (C–C–N 123°)", "C2": "3 H at 1.09 Å and 1 C at 1.48 Å", "C3 and C8": "2 H at 1.09 Å (106 to 109° apart) and 2 C at 1.50 to 1.52 Å (C–C–C 101 to 112°)", "C4 and C10": "1 H at 1.09 to 1.10 Å, 1 O at 1.40 to 1.46 Å and 2 C at 1.50 to 1.53 Å", "C5": "1 O at 1.22 Å and 2 N at 1.37 and 1.38 Å", "C6": "1 H at 1.09 Å, 1 O at 1.40 Å, 1 N at 1.51 Å and 1 C at 1.52 Å", "C7": "3 C (1 at 1.37, 1 at 1.41 and 1 at 1.50 Å)", "C9 and C11": "2 N at 1.33 to 1.37 Å and 1 C at 1.41 to 1.48 Å", "C12": "2 H at 1.10 Å (108° apart), 1 O at 1.42 Å and 1 C at 1.50 Å (O–C–C 109°)", "C13": "2 H at 1.09 Å (110° apart), 1 C at 1.52 Å and 1 Cl at 1.81 Å (C–C–Cl 109°)", "H1, H2, H3, H4, H5, H6, H7, H9, H11, H12, H13, H14, H15, H16 and H17": "1 C at 1.08 to 1.10 Å", "H8": "1 O at 0.99 Å, facing 1 N at 1.81 Å (O–H···N 176°)", "H10": "1 O at 0.97 Å, facing 1 O at 1.91 Å (O–H···O 147°)", "O1 and O3": "1 H at 0.97 to 0.99 Å and 1 C at 1.40 to 1.42 Å", "O2": "1 C at 1.22 Å", "O4": "2 C at 1.40 and 1.46 Å (110° apart)", "N1": "3 C (2 at 1.37 and 1 at 1.51 Å)", "N2": "1 N at 1.36 Å and 2 C at 1.37 and 1.38 Å", "N3": "2 C at 1.33 and 1.37 Å (104° apart)", "N4": "1 C at 1.33 Å and 1 N at 1.36 Å (C–N–N 102°)", "Cl": "1 C at 1.81 Å"}, "lowest_mixture_of_other_formulas": [{"formula": "C", "share_of_atoms": 0.308}, {"formula": "(NH4)2CO3·H2O", "space_group": "Pnma", "share_of_atoms": 0.218, "formation_energy_eV_per_atom": -0.855, "structure_is_from": "OQMD"}, {"formula": "NH3·H2O", "space_group": "Pbca", "share_of_atoms": 0.179, "formation_energy_eV_per_atom": -0.675}, {"formula": "NH4Cl", "space_group": "P-43m", "share_of_atoms": 0.154, "formation_energy_eV_per_atom": -0.706, "structure_is_from": "the Materials Project"}, {"formula": "NH4CH2O2N", "space_group": "Ibam", "share_of_atoms": 0.141, "formation_energy_eV_per_atom": -0.731, "structure_is_from": "the Materials Project"}], "energy_above_that_mixture_meV_per_atom": 243}, "structure": {"cell": {"a": 4.765, "b": 16.078, "c": 8.946, "beta": 96.73}, "sites": [["C", "2a", 0.0229, 0, 0.0678], ["C", "2a", 0.0447, 0.6943, 0.62], ["C", "2a", 0.1148, 0.5793, 0.289], ["C", "2a", 0.1265, 0.4862, 0.3209], ["C", "2a", 0.151, 0.1418, 0.0175], ["C", "2a", 0.2427, 0.5833, 0.1417], ["C", "2a", 0.2299, 0.9892, 0.1852], ["C", "2a", 0.2684, 0.9106, 0.276], ["C", "2a", 0.2853, 0.6511, 0.7073], ["C", "2a", 0.4139, 0.4639, 0.2718], ["C", "2a", 0.411, 0.0582, 0.2184], ["C", "2a", 0.4498, 0.3745, 0.2288], ["C", "2a", 0.4361, 0.8454, 0.2011], ["H", "2a", -0.037, 0.7428, 0.6884], ["H", "2a", 0.0356, 0.9543, 0.7545], ["H", "2a", 0.1235, 0.451, 0.9718], ["H", "2a", 0.1224, 0.1502, 0.4186], ["H", "2a", 0.0952, 0.1068, 0.7181], ["H", "2a", 0.0647, 0.8847, 0.2967], ["H", "2a", 0.1123, 0.7241, 0.5204], ["H", "2a", 0.195, 0.5009, 0.5395], ["H", "2a", 0.2544, 0.6123, 0.3747], ["H", "2a", 0.2564, 0.2972, 0.0795], ["H", "2a", 0.3436, 0.6427, 0.1226], ["H", "2a", 0.3798, 0.9255, 0.3863], ["H", "2a", 0.3699, 0.3702, 0.8344], ["H", "2a", 0.3125, 0.8153, 0.1059], ["H", "2a", 0.3495, 0.8657, 0.8179], ["H", "2a", 0.4593, 0.3376, 0.3328], ["H", "2a", 0.4183, 0.9805, 0.6383], ["O", "2a", 0.0898, 0.4623, 0.4679], ["O", "2a", 0.117, 0.2078, 0.9503], ["O", "2a", 0.2178, 0.3507, 0.1237], ["O", "2a", 0.4377, 0.5181, 0.1429], ["N", "2a", 0.016, 0.5728, 0.0109], ["N", "2a", 0.367, 0.1286, 0.1325], ["N", "2a", 0.3687, 0.5719, 0.6783], ["N", "2a", 0.4394, 0.688, 0.8213], ["Cl", "2a", 0.4554, 0.2643, 0.6646]], "relaxed_in": "r²SCAN+rVV10", "before_relaxation": {"source": "a measured one from the Crystallography Open Database", "space_group": "P2_1", "cell": {"a": 4.911, "b": 16.391, "c": 9.146, "beta": 97.44}, "sites": [["C", "2a", 0.0378, 0, 0.0764], ["C", "2a", 0.066, 0.693, 0.6136], ["C", "2a", 0.1051, 0.5788, 0.272], ["C", "2a", 0.1204, 0.4889, 0.3073], ["C", "2a", 0.1521, 0.1404, 0.03], ["C", "2a", 0.2254, 0.5813, 0.129], ["C", "2a", 0.2393, 0.9905, 0.1906], ["C", "2a", 0.2793, 0.9118, 0.2765], ["C", "2a", 0.3011, 0.6511, 0.6994], ["C", "2a", 0.3934, 0.466, 0.2591], ["C", "2a", 0.4111, 0.0592, 0.2258], ["C", "2a", 0.4305, 0.3777, 0.2219], ["C", "2a", 0.4594, 0.8545, 0.22], ["H", "2a", 0.0031, 0.7361, 0.6719], ["H", "2a", 0.0242, 0.9614, 0.7587], ["H", "2a", 0.0763, 0.4559, 0.9515], ["H", "2a", 0.0802, 0.1547, 0.4121], ["H", "2a", 0.083, 0.0983, 0.7403], ["H", "2a", 0.1016, 0.8861, 0.2776], ["H", "2a", 0.1226, 0.7155, 0.5254], ["H", "2a", 0.191, 0.4948, 0.5112], ["H", "2a", 0.2134, 0.6107, 0.3478], ["H", "2a", 0.229, 0.3055, 0.0934], ["H", "2a", 0.3215, 0.6332, 0.1211], ["H", "2a", 0.3516, 0.9245, 0.3777], ["H", "2a", 0.3709, 0.3821, 0.7932], ["H", "2a", 0.3754, 0.8362, 0.1237], ["H", "2a", 0.3963, 0.8702, 0.8167], ["H", "2a", 0.4328, 0.3445, 0.3098], ["H", "2a", 0.46, 0.9816, 0.6629], ["O", "2a", 0.0888, 0.4668, 0.4535], ["O", "2a", 0.1168, 0.2043, 0.9649], ["O", "2a", 0.21, 0.3536, 0.115], ["O", "2a", 0.4119, 0.5171, 0.1314], ["N", "2a", 0.0065, 0.5721, 0.0008], ["N", "2a", 0.3624, 0.1276, 0.144], ["N", "2a", 0.3758, 0.5721, 0.6717], ["N", "2a", 0.4531, 0.6876, 0.8099], ["Cl", "2a", 0.4612, 0.2681, 0.6672]]}}, "measured": ["Measured at an unlisted temperature: a = 4.911 Å, b = 16.391 Å, c = 9.146 Å and β = 97.44° (Loakes et al., Journal of the Chemical Society, Perkin Transactions 1, 1999; COD 7213027). The relaxed volume is 6.8% smaller. In the measured cell, the relaxed fractional coordinates put every atom but H within 0.24 Å of its measured place, and every H within 0.47 Å. A measured place of H is often rough, above all where it was found with X-rays, which hardly see H and put it too near the atom that it is bonded to."], "notes_on_the_results": {"notes": ["DFT reaches this structure both by itself and after a learned potential has taken the relaxation's first steps. No distortion of lower symmetry was looked for, except any that an order of spins or orbitals brings, so the crystal may be unstable against one.", "Its volume ends 7% smaller than in the measured structure from which it began. The calculation leaves out thermal and zero-point expansion.", "The strongest bonds, judged by their lengths, form separate C₁₃H₁₇O₄N₄Cl groups, and the shortest contact between those is H–N at 1.81 Å. Between atoms other than H it is O–O at 2.78 Å.", "No moments survive from a start with parallel spins.", "The band gap is indirect, from the zone-boundary point k = (0.5, 0, −0.5) to Γ. The least direct gap lies at Γ. Here k is in the reciprocal axes of the conventional cell."]}, "run_times": {"relaxation_and_ground_state": ["The learned potential PET-MAD, first guess at the structure, which DFT may not use (78 atoms): 44 s on 4 vCPUs (Intel Xeon).", "r²SCAN+rVV10 single point, 2 runs (78 atoms, 18 k-points, spin-polarised): 45 to 54 s each on 16 vCPUs (Intel Xeon).", "r²SCAN+rVV10 relaxation, 4 runs (78 atoms): from 59 s (8 k-points, 11 steps) to 1.8 min (18 k-points, 14 steps) on 16 vCPUs (Intel Xeon), summing to 5.0 min.", "r²SCAN+rVV10 single point with band energies, 2 runs (78 atoms, 16 k-points): 48 s (bands at 42 k-points) and 50 s (bands at 27 k-points) on 16 vCPUs (Intel Xeon).", "Together these used 2.2 vCPU-hours."]}}